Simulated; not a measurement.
{"formula": "C2H2O4Pb", "space_group": "P2_12_12_1", "property": "phonon spectrum", "method": {"name": "harmonic phonons by finite displacements in r²SCAN+rVV10", "program": "The DFT code for the forces and phonopy 4.13 for the interpolation, with our own scripts for the force constants and sums", "known_error": "In our tests of r²SCAN on insulators without moments, the highest optical frequency at Γ, without any longitudinal shift, was typically 1.3% from the measured one (91 crystals) and the entropy at 298 K 1.2% (62), with nine in ten within about 6 and 4%, but one soft polar mode was 30% too low."}, "notes": ["The force constants are from frozen waves at 8 distinct wavevectors, on a superlattice that is at least 12 Å across.", "The LO–TO splitting is from Born charges and ε∞ found by perturbation theory with r²SCAN.", "The sums over the modes are given whether or not the crystal survives to each temperature, and leave out anharmonicity and thermal expansion.", "An instability between the calculated wavevectors could be missed, as could a weak one to a uniform strain.", "The Debye temperature is that of a Debye spectrum with the same mean frequency, and can lie far from the usual one, which rests on the sound waves.", "The dispersion's lines are in the reciprocal axes of the conventional cell, and run from Γ up to the wave that doubles the primitive cell. A point with * is interpolated, which is least sure for the lowest branches, and can make a real mode imaginary. At ζ = 0 the longitudinal modes have their shift for that direction. Only the lowest and the highest modes are listed, and … stands for the rest.", "Wavevectors q are in the reciprocal axes of the conventional cell.", "The vibrations are calculated without spin–orbit coupling, which can shift them with such heavy atoms.", "The remaining notes are on the crystal's structure and ground state.", "The gap in r²SCAN+rVV10 is typically 20 to 30% too narrow, by our tests.", "With spin–orbit coupling a gap in r²SCAN+rVV10 is usually too narrow, so it needn't be nearer the real one than the gap without."], "values": {"has_imaginary_modes": false, "highest_frequency_cm-1": 3033, "optical_frequencies_at_gamma_cm-1": [36, 49, 49, 56, 63, 70, 73, 81, 82, 92, 95, 96, 104, 105, 107, 113, 120, 123, 125, 131, 131, 137, 138, 141, 149, 153, 153, 160, 161, 165, 166, 170, 184, 184, 186, 189, 191, 197, 201, 206, 208, 209, 211, 217, 217, 218, 227, 227, 231, 241, 244, 247, 252, 261, 276, 277, 317, 757, 758, 761, 763, 767, 769, 770, 772, 1068, 1070, 1072, 1073, 1086, 1086, 1086, 1086, 1360, 1362, 1363, 1364, 1370, 1371, 1375, 1377, 1396, 1396, 1397, 1401, 1404, 1409, 1410, 1411, 1547, 1548, 1557, 1560, 1568, 1569, 1579, 1647, 2956, 2957, 2957, 2958, 3031, 3031, 3033, 3033], "frequencies_at_zone_boundary_cm-1": {"q = (0, 0, 1/2)": [27, 27, 32, 32, 55, 55, 58, 58, 66, 66, 86, 86, 93, 93, 104, 104, 106, 106, 111, 111, 122, 122, 131, 131, 138, 138, 144, 144, 154, 154, 161, 161, 166, 166, 180, 180, 187, 187, 190, 190, 194, 194, 207, 207, 216, 216, 218, 218, 226, 226, 238, 238, 244, 244, 265, 265, 277, 277, 298, 298, 758, 758, 763, 763, 768, 768, 771, 771, 1069, 1069, 1072, 1072, 1086, 1086, 1087, 1087, 1361, 1361, 1364, 1364, 1371, 1371, 1376, 1376, 1396, 1396, 1399, 1399, 1407, 1407, 1411, 1411, 1545, 1545, 1561, 1561, 1575, 1575, 1644, 1644, 2956, 2956, 2958, 2958, 3031, 3031, 3033, 3033], "q = (0, 1/2, 0)": [34, 34, 37, 37, 56, 56, 62, 62, 66, 66, 84, 84, 97, 97, 98, 98, 112, 112, 120, 120, 122, 122, 137, 137, 141, 141, 146, 146, 158, 158, 165, 165, 172, 172, 179, 179, 181, 181, 186, 186, 199, 199, 202, 202, 209, 209, 214, 214, 224, 224, 232, 232, 242, 242, 255, 255, 266, 266, 310, 310, 759, 759, 760, 760, 767, 767, 775, 775, 1069, 1069, 1073, 1073, 1086, 1086, 1087, 1087, 1362, 1362, 1363, 1363, 1370, 1370, 1379, 1379, 1396, 1396, 1403, 1403, 1408, 1408, 1410, 1410, 1551, 1551, 1564, 1564, 1568, 1568, 1611, 1611, 2957, 2957, 2958, 2958, 3032, 3032, 3032, 3032], "q = (1/2, 0, 0)": [35, 35, 49, 49, 54, 54, 62, 62, 72, 72, 84, 84, 88, 88, 105, 105, 111, 111, 120, 120, 132, 132, 139, 139, 144, 144, 149, 149, 158, 158, 160, 160, 165, 165, 174, 174, 176, 176, 184, 184, 189, 189, 189, 189, 219, 219, 226, 226, 230, 230, 238, 238, 248, 248, 259, 259, 274, 274, 291, 291, 757, 757, 765, 765, 767, 767, 770, 770, 1070, 1070, 1071, 1071, 1086, 1086, 1087, 1087, 1360, 1360, 1363, 1363, 1372, 1372, 1374, 1374, 1399, 1399, 1401, 1401, 1402, 1402, 1413, 1413, 1563, 1563, 1566, 1566, 1574, 1574, 1654, 1654, 2956, 2956, 2957, 2957, 3031, 3031, 3033, 3033], "q = (0, 1/2, 1/2)": [38, 38, 42, 42, 52, 52, 59, 59, 68, 68, 82, 82, 92, 92, 92, 92, 109, 109, 109, 109, 123, 123, 127, 127, 141, 141, 149, 149, 161, 161, 167, 167, 171, 171, 177, 177, 183, 183, 189, 189, 198, 198, 202, 202, 210, 210, 215, 215, 223, 223, 237, 237, 244, 244, 256, 256, 287, 287, 301, 301, 760, 760, 760, 760, 767, 767, 774, 774, 1069, 1069, 1073, 1073, 1086, 1086, 1087, 1087, 1362, 1362, 1362, 1362, 1371, 1371, 1379, 1379, 1395, 1395, 1402, 1402, 1408, 1408, 1411, 1411, 1551, 1551, 1551, 1551, 1597, 1597, 1604, 1604, 2957, 2957, 2958, 2958, 3032, 3032, 3032, 3032], "q = (1/2, 0, 1/2)": [38, 38, 39, 39, 52, 52, 72, 72, 76, 76, 82, 82, 86, 86, 108, 108, 109, 109, 114, 114, 132, 132, 135, 135, 144, 144, 149, 149, 154, 154, 157, 157, 169, 169, 170, 170, 182, 182, 184, 184, 193, 193, 195, 195, 207, 207, 222, 222, 230, 230, 246, 246, 248, 248, 260, 260, 277, 277, 290, 290, 758, 758, 764, 764, 768, 768, 769, 769, 1071, 1071, 1071, 1071, 1086, 1086, 1087, 1087, 1361, 1361, 1362, 1362, 1373, 1373, 1375, 1375, 1399, 1399, 1400, 1400, 1402, 1402, 1413, 1413, 1562, 1562, 1569, 1569, 1578, 1578, 1647, 1647, 2957, 2957, 2957, 2957, 3031, 3031, 3033, 3033], "q = (1/2, 1/2, 1/2)": [42, 42, 42, 42, 59, 59, 59, 59, 79, 79, 79, 79, 94, 94, 94, 94, 115, 115, 115, 115, 129, 129, 129, 129, 148, 148, 148, 148, 156, 156, 156, 156, 175, 175, 175, 175, 186, 186, 186, 186, 194, 194, 194, 194, 211, 211, 211, 211, 234, 234, 234, 234, 256, 256, 256, 256, 282, 282, 282, 282, 761, 761, 761, 761, 770, 770, 770, 770, 1071, 1071, 1071, 1071, 1086, 1086, 1086, 1086, 1361, 1361, 1361, 1361, 1374, 1374, 1374, 1374, 1399, 1399, 1399, 1399, 1410, 1410, 1410, 1410, 1565, 1565, 1565, 1565, 1605, 1605, 1605, 1605, 2957, 2957, 2957, 2957, 3032, 3032, 3032, 3032], "q = (1/2, 1/2, 0)": [43, 43, 44, 44, 61, 61, 61, 61, 76, 76, 81, 81, 94, 94, 94, 94, 112, 112, 117, 117, 128, 128, 135, 135, 148, 148, 154, 154, 156, 156, 160, 160, 174, 174, 175, 175, 180, 180, 181, 181, 191, 191, 195, 195, 204, 204, 220, 220, 228, 228, 241, 241, 251, 251, 261, 261, 275, 275, 284, 284, 761, 761, 761, 761, 768, 768, 771, 771, 1071, 1071, 1071, 1071, 1086, 1086, 1086, 1086, 1360, 1360, 1362, 1362, 1373, 1373, 1375, 1375, 1399, 1399, 1400, 1400, 1408, 1408, 1412, 1412, 1564, 1564, 1567, 1567, 1586, 1586, 1620, 1620, 2957, 2957, 2957, 2957, 3032, 3032, 3032, 3032]}, "dispersion_cm-1": {"(ζ, 0, 0)": {"ζ = 0": [0, 0, 0, 36, 49, 49, 56, 63, 73, 76, 82, 82, 92, 95, 96, 104, 107, "…", 2958, 3031, 3031, 3033, 3033], "ζ = 1/4*": [22, 25, 35, 41, 54, 56, 60, 65, 69, 71, 79, 84, 87, 94, 103, "…", 2957, 2958, 3031, 3031, 3033, 3033], "ζ = 1/2": [35, 35, 49, 49, 54, 54, 62, 62, 72, 72, 84, 84, 88, 88, 105, 105, 111, 111, 120, 120, 132, 132, 139, 139, 144, 144, 149, 149, 158, 158, "…", 1654, 1654, 2957, 2957, 2957, 2957, 3031, 3031, 3033, 3033]}, "(0, ζ, 0)": {"ζ = 0": [0, 0, 0, 36, 49, 49, 56, 65, 70, 73, 81, 82, 92, 96, 104, 105, 107, "…", 2958, 2958, 3031, 3031, 3033, 3033], "ζ = 1/4*": [19, 21, 34, 40, 49, 52, 56, 63, 68, 76, 80, 88, 90, 97, 97, "…", 2958, 3031, 3031, 3033, 3033], "ζ = 1/2": [34, 34, 37, 37, 56, 56, 62, 62, 66, 66, 84, 84, 97, 97, 98, 98, 112, 112, 120, 120, 122, 122, 137, 137, 141, 141, 146, 146, 158, 158, "…", 1611, 1611, 2957, 2957, 2958, 2958, 3032, 3032, 3032, 3032]}, "(0, 0, ζ)": {"ζ = 0": [0, 0, 0, 36, 49, 49, 56, 63, 70, 73, 81, 82, 92, 95, 104, 105, 106, "…", 2958, 3031, 3031, 3033, 3033], "ζ = 1/4*": [16, 17, 30, 35, 43, 53, 58, 62, 68, 72, 82, 84, 91, 97, 103, "…", 2958, 3031, 3031, 3033, 3033], "ζ = 1/2": [27, 27, 32, 32, 55, 55, 58, 58, 66, 66, 86, 86, 93, 93, 104, 104, 106, 106, 111, 111, 122, 122, 131, 131, 138, 138, 144, 144, 154, 154, "…", 1644, 1644, 2956, 2956, 2958, 2958, 3031, 3031, 3033, 3033]}}, "density_of_states": {"bin_width_cm-1": 200, "percent_of_modes": [39, 16, 0, 7, 0, 7, 10, 11, 2, 0, 0, 0, 0, 0, 4, 4]}, "mean_frequency_cm-1": 768, "mean_frequency_by_element_cm-1": {"Pb": 71, "H": 1626, "C": 899, "O": 448}, "debye_temperature_of_the_mean_frequency_K": 1474, "widest_gap_cm-1": 1300, "branch_groups": [{"branches": 60, "range_cm-1": [0, 317], "kinetic_energy_percent": {"O": 57, "Pb": 20, "C": 16}}, {"branches": 8, "range_cm-1": [757, 775], "kinetic_energy_percent": {"O": 74, "C": 24}}, {"branches": 4, "range_cm-1": [1068, 1073], "kinetic_energy_percent": {"H": 57, "C": 37}}, {"branches": 4, "range_cm-1": [1086, 1087], "kinetic_energy_percent": {"H": 58, "C": 36}}, {"branches": 8, "range_cm-1": [1360, 1382], "kinetic_energy_percent": {"O": 55, "C": 40}}, {"branches": 8, "range_cm-1": [1395, 1413], "kinetic_energy_percent": {"H": 83, "O": 14}}, {"branches": 8, "range_cm-1": [1545, 1656], "kinetic_energy_percent": {"C": 68, "O": 23}}, {"branches": 4, "range_cm-1": [2956, 2958], "kinetic_energy_percent": {"H": 92}}, {"branches": 4, "range_cm-1": [3031, 3033], "kinetic_energy_percent": {"H": 92}}], "zero_point_energy_meV_per_atom": 142.9, "vibrational_free_energy_meV_per_atom": {"50 K": 142, "100 K": 140, "200 K": 128, "298 K": 110, "600 K": 27, "1000 K": -126}, "vibrational_entropy_J_per_K_mol_atoms": {"50 K": 2.6, "100 K": 7.3, "200 K": 14.9, "298 K": 20.3, "600 K": 31.7, "1000 K": 41.9}, "isochoric_heat_capacity_J_per_K_mol_atoms": {"50 K": 4.5, "100 K": 9.1, "200 K": 12.6, "298 K": 14.3, "600 K": 18.4, "1000 K": 21.4}, "isochoric_specific_heat_at_298_K_J_per_g_K": 0.433, "mean_on_site_force_constant_N_per_m": {"Pb": 88, "H": 216, "C": 902, "O": 397}, "rms_displacement_along_one_axis_at_298_K_Å": {"Pb": 0.124, "H": 0.23, "C": 0.131, "O": 0.149}, "rms_displacement_along_one_axis_at_0_K_Å": {"Pb": 0.038, "H": 0.154, "C": 0.066, "O": 0.074}, "rms_displacement_by_axis_at_298_K_Å": {"Pb": {"a": 0.123, "b": 0.13, "c": 0.118}, "H": {"a": 0.243, "b": 0.195, "c": 0.248}, "C": {"a": 0.127, "b": 0.133, "c": 0.133}, "O": {"a": 0.142, "b": 0.143, "c": 0.161}}}, "structure": {"cell": {"a": 6.413, "b": 7.418, "c": 8.629}, "sites": [["Pb", "4a", 0.07, 0.2355, 0.3336], ["H", "4a", -0.0238, 0.0161, 0.7852], ["H", "4a", 0.2479, 0.8092, 0.4866], ["C", "4a", 0.0687, 0.1009, 0.7065], ["C", "4a", 0.2528, 0.6603, 0.4879], ["O", "4a", 0.019, 0.7325, 0.8578], ["O", "4a", 0.1494, 0.579, 0.3864], ["O", "4a", 0.1397, 0.4137, 0.0924], ["O", "4a", 0.243, 0.944, 0.1859]], "relaxed_in": "r²SCAN+rVV10", "starting_structure": "a measured one from the Crystallography Open Database"}, "ground_state": {"method": "r²SCAN+rVV10", "program": "dft", "energy_above_hull_meV_per_atom": 133, "magnetic_order": "none"}, "notes_on_the_results": {"notes": ["The optical frequencies at Γ are without the shift of the longitudinal modes, which takes none above the highest.", "The zone's boundary is listed only where a wave doubles the cell. The softest mode there has 81% of its kinetic energy on Pb and 14% on O, and moves the atoms mostly along b."]}, "run_times": {"this_property": ["r²SCAN+rVV10 single point (36 atoms, 32 k-points): 57 s on 4 vCPUs (Intel Xeon).", "r²SCAN+rVV10 single point, 245 runs: from 5 s (36 atoms, 32 k-points) to 68 s (72 atoms, 16 k-points) on 16 vCPUs, summing to 1.8 h.", "r²SCAN DFPT permittivity and Born charges with their ground state (36 atoms, 24 k-points, further k-points of its own for the field's response): 20 s on 16 vCPUs (Intel Xeon).", "phonopy, phonon spectrum and thermal properties from given force constants (36 atoms): 8 s on 4 vCPUs (AMD EPYC).", "phonopy, phonon density of states from given force constants (36 atoms): 4 s on 4 vCPUs (AMD EPYC).", "phonopy, phonon dispersion from given force constants (36 atoms): 2 s on 4 vCPUs (AMD EPYC).", "Together these used 28 vCPU-hours."]}}